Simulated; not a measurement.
{"formula": "YZr3N4", "space_group": "Cmmm", "property": "surface energy and work function", "of": {"face": "(0 1 0)", "terminations": ["YZrN2, with Zr2N2 at 2.33 Å beneath it as cut", "Zr2N2, with YZrN2 at 2.33 Å beneath it as cut"]}, "method": {"name": "r²SCAN on a slab", "program": "dft", "known_error": "In our r²SCAN tests, work functions were 0.2 eV too low on average and up to 0.7 (37 faces of 16 crystals), and five elements' mean surface energies within 21% of measurement; compounds' are untested."}, "notes": ["The surface stress is rough: in our test on one face of a metal, it went from 0.8 to 1.9 N/m with the mesh and the thickness.", "The cut breaks 18.5 Y–Zr (3.29 Å), 18.5 Zr–Zr (3.29 Å), 13.9 Zr–N (2.28 to 2.33 Å) and 4.6 Y–N (2.38 Å) bonds per nm², for the two new faces together.", "The slab's two sides differ, so its energy and stress are their means, and any pair of numbers is in the order of the terminations.", "The slab is bare and stoichiometric. A learned potential (PET-OMat) chose its cut and starting positions, from which r²SCAN relaxed it, with its middle held. A reconstruction may have been missed, and no other thickness was tried."], "values": {"mean_surface_energy_J_per_m2": 1.47, "work_function_eV": [1.55, 2.17], "mean_tensile_surface_stress_averaged_over_directions_N_per_m": 2.9, "outer_atoms_move_out_from_slab_middle_A": [{"Zr": -0.16, "N": -0.02, "Y": 0.02}, {"N": 0.03, "Zr": -0.14}]}, "structure": {"cell": {"a": 6.589, "b": 9.304, "c": 3.284}, "sites": [["Y", "2a", 0, 0, 0], ["Zr", "2b", 0.5, 0, 0], ["Zr", "4f", 0.25, 0.25, 0.5], ["N", "4h", 0.2618, 0, 0.5], ["N", "4i", 0, 0.2554, 0]], "relaxed_in": "r²SCAN", "starting_structure": "a calculated one from the Alexandria database", "slab": {"atoms": 24, "thickness_A": 14.0, "surface_cell": {"a": 3.28, "b": 6.59, "gamma": 90.0}}}, "ground_state": {"method": "r²SCAN", "program": "dft", "energy_above_hull_meV_per_atom": 22, "magnetic_order": "none"}, "run_times": {"this_property": ["The learned potential PET-OMat, first guess at the structure, which DFT may not use (8 atoms): 11 s on 4 vCPUs (AMD EPYC).", "The learned potential PET-OMat, screening and relaxations of candidate slabs, 3 runs (at most 112 atoms): from 25 s (1 face) to 2.7 min (13 faces) on 16 vCPUs (AMD EPYC), summing to 4.1 min.", "r²SCAN relaxation in a fixed cell, 3 runs (cell with vacuum): from 32 s (24 atoms, 66 k-points, 6 steps) to 75 s (48 atoms, 36 k-points, 7 steps) on 16 vCPUs (AMD EPYC), summing to 2.4 min.", "r²SCAN single point, 6 runs: from 14 s (8 atoms, 2,142 k-points) to 49 s (48 atoms, 81 k-points, cell with vacuum) on 16 vCPUs (AMD EPYC), summing to 2.9 min.", "Together these used 2.5 vCPU-hours.", "These runs were for 3 cuts of its faces together."]}}